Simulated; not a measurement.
{"material": "amorphous Si₆₀N₂₁H₁₉ at 2.172 g/cm³", "family": "covalent amorphous films", "design": {"base": "Si", "second": "H", "second_percent": 19, "third": "N", "third_percent": 21, "fourth": null, "fourth_percent": 0, "packing": 89}, "nominal_atomic_percent": {"H": 19.0, "N": 21.0, "Si": 60.0}, "method": "One cell of this glass, which learned potentials quenched from the melt and DFT then relaxed. One cell's values scatter about the glass's. Springs hindered gas molecules from forming while it was hot, and where there is Si they also hinder any O from bonding to C or H. The density is an input. So fast a quench leaves far more dangling bonds than a real film has, and the composition may really crystallise or unmix. VASP then calculated the cells in r²SCAN+rVV10 at one k-point, without spin. A cell counts as relaxed if no force is over 0.15 eV/Å. A learned potential proposes how the ions follow a strain or a field, and directions in which it slides are pinned. That can leave one cell's modulus a fifth too high. The moduli are Voigt's averages, an upper bound. Neighbours are counted within 0.4 Å of the sum of their covalent radii but not across four-membered rings, and their means are over the atoms other than hydrogen. The mean bond length averages each kind of bond's median, and leaves out bonds to hydrogen. The formation energy is from the elements' crystals and molecules, whose runs had their own cutoff and k-meshes, with no correction. The electrons' responses are plain r²SCAN's. The spectrum is of independent electrons on a finer mesh, with the empty bands raised by HSE06's shift. The index is at 633 nm, from ε∞ in a finite field, with that spectrum's dispersion. A defect's absorption can pull a cell's index below √ε∞.", "check_against_measurements": {"summary": "Against measurements on deposited films, at their measured densities, this method's mean error, and its root-mean-square error in a change, were: Young's modulus 15% high and 31% (9 cases, and 4 with no value); index 31% high and 76% (10 cases, and 7 with no value); dielectric constant κ 4% low and 23% (13 cases, and 1 with no value). Over amorphous materials of all sorts, they were 1% high and 2% for 50 bond lengths, and 1% high and 13% for 53 coordination numbers. The index did no better than predicting no change. No formation energy or thermal conductivity was compared.", "properties": {"Young's modulus": {"bar": "missed, with an error in a change of 31%, against a bar of 22% and 143% for predicting no change", "least_change_taken_as_resolved": "37%"}, "dielectric constant κ": {"bar": "missed, with an error in a change of 23%, against a bar of 15% and 40% for predicting no change", "least_change_taken_as_resolved": "27%"}, "mean bond length": {"bar": "missed, with an error in a change of 2.7% among films, against a bar of 2% and 22% for predicting no change", "least_change_taken_as_resolved": "4%"}, "mean coordination number": {"bar": "missed, with an error in a change of 13% (15% among films), against a bar of 10% and 69% for predicting no change", "least_change_taken_as_resolved": "17%"}}, "failed": {"refractive index": "an error in a change of 76%, against a bar of 3.5% and 18% for predicting no change"}}, "atoms_in_the_cell": {"H": 22, "N": 24, "Si": 69}, "density_g_per_cm3": 2.172, "youngs_modulus_gpa": 103.194, "mean_coordination": 3.699, "mean_bond_length_angstrom": 2.091, "formation_energy_ev_per_atom": -0.248, "pressure_gpa": -0.272, "bulk_modulus_gpa": 68.976, "shear_modulus_gpa": 41.256, "hse06_gap_between_levels_at_gamma_ev": 0.907, "failures": ["It gave no response to a field. Its ε∞ was very uneven or far too large, as a level in the gap can make it, and is left out."], "structure_from_the_learned_potential": {"cubic_cell_side_angstrom": 12.063, "positions_angstrom": {"H": [[0.145, 0.343, 2.685], [3.672, 5.626, 2.514], [4.774, 0.889, 4.599], [10.651, 2.785, 3.634], [0.196, 1.88, 4.945], [6.461, 3.12, 3.254], [2.309, 11.85, 6.687], [4.224, 1.557, 8.398], [1.622, 10.948, 4.061], [7.5, 1.659, 1.626], [3.778, 10.941, 5.449], [5.498, 3.573, 0.703], [10.552, 12.016, 9.705], [4.875, 0.588, 0.755], [4.31, 3.072, 3.697], [1.154, 1.67, 7.673], [5.959, 11.739, 1.286], [1.738, 2.914, 3.159], [11.037, 2.961, 8.246], [7.322, 0.152, 8.074], [11.275, 0.398, 7.238], [1.311, 0.7, 10.467]], "N": [[7.076, 0.121, 9.067], [2.723, 5.48, 9.618], [1.317, 4.327, 7.322], [4.243, 1.364, 0.549], [11.922, 4.349, 0.523], [8.977, 2.093, 9.559], [4.028, 4.067, 7.69], [6.72, 1.966, 11.227], [10.311, 4.461, 10.236], [1.455, 3.849, 2.865], [4.382, 3.275, 10.404], [0.562, 0.944, 5.162], [2.802, 4.542, 0.351], [3.491, 6.793, 7.172], [1.543, 2.129, 0.604], [11.248, 2.037, 11.154], [8.905, 4.225, 7.67], [6.488, 2.86, 8.514], [1.509, 3.348, 10.142], [9.021, 0.597, 11.848], [9.052, 3.367, 0.369], [2.864, 2.281, 5.77], [2.97, 4.942, 5.136], [2.618, 1.17, 3.08]], "Si": [[1.601, 8.923, 9.218], [4.506, 8.191, 4.109], [9.706, 11.446, 0.754], [6.799, 10.483, 9.352], [3.851, 9.393, 2.136], [11.219, 11.965, 5.836], [6.275, 6.126, 0.872], [2.952, 9.609, 10.997], [1.265, 0.242, 3.632], [8.3, 4.752, 1.198], [8.252, 8.62, 10.293], [11.588, 9.689, 5.562], [2.308, 10.787, 0.968], [2.812, 3.877, 6.496], [9.499, 6.431, 5.141], [10.117, 7.59, 9.17], [5.306, 9.633, 10.936], [9.923, 4.411, 6.204], [9.12, 0.442, 4.877], [7.473, 5.929, 4.246], [7.282, 1.751, 9.591], [3.929, 5.715, 1.05], [0.9, 1.994, 11.038], [9.121, 7.619, 7.096], [7.162, 4.378, 7.892], [5.182, 2.555, 11.762], [11.387, 5.826, 9.949], [0.958, 7.081, 3.561], [8.163, 10.69, 6.008], [9.415, 2.793, 4.489], [8.048, 1.941, 0.292], [3.952, 5.703, 8.432], [9.907, 9.785, 7.164], [11.788, 6.101, 0.188], [2.717, 1.047, 1.267], [9.78, 6.616, 1.225], [6.503, 7.507, 2.89], [2.934, 4.163, 10.729], [6.346, 7.464, 10.993], [1.473, 4.982, 4.173], [0.784, 7.696, 5.854], [1.39, 3.78, 1.142], [6.203, 5.633, 6.071], [10.629, 3.569, 11.693], [0.172, 5.098, 6.206], [10.685, 7.194, 3.321], [1.157, 7.565, 1.308], [1.802, 1.142, 6.475], [2.623, 8.311, 7.165], [6.279, 9.788, 7.15], [11.43, 9.524, 9.288], [10.999, 9.974, 11.679], [4.758, 2.895, 8.72], [3.722, 1.865, 4.269], [6.818, 7.527, 7.317], [1.23, 4.713, 9.028], [7.735, 3.889, 3.27], [9.111, 11.028, 2.998], [4.259, 9.638, 5.979], [9.12, 8.729, 0.367], [10.877, 9.535, 3.338], [0.295, 9.699, 1.442], [4.014, 6.275, 5.553], [7.657, 9.418, 2.094], [3.255, 7.861, 0.499], [6.139, 6.194, 9.095], [9.813, 3.462, 8.922], [5.771, 10.271, 1.107], [10.009, 1.06, 10.486]]}}, "structure_relaxed_by_dft": {"cubic_cell_side_angstrom": 12.063, "positions_angstrom": {"H": [[0.093, 0.335, 2.65], [3.751, 5.609, 2.539], [4.714, 0.854, 4.659], [10.673, 2.807, 3.625], [0.086, 1.9, 4.88], [6.494, 3.162, 3.237], [2.186, 11.884, 6.692], [4.269, 1.523, 8.388], [1.57, 10.953, 4.063], [7.52, 1.655, 1.644], [3.687, 10.959, 5.516], [5.547, 3.61, 0.696], [10.572, 12.007, 9.682], [4.928, 0.608, 0.846], [4.309, 3.062, 3.716], [1.031, 1.75, 7.647], [5.986, 11.736, 1.301], [1.742, 2.879, 3.137], [11.072, 2.931, 8.243], [7.415, 0.142, 8.056], [11.21, 0.367, 7.229], [1.346, 0.701, 10.43]], "N": [[7.131, 0.125, 9.045], [2.771, 5.484, 9.627], [1.324, 4.384, 7.342], [4.292, 1.379, 0.618], [11.947, 4.347, 0.528], [9.007, 2.103, 9.577], [4.036, 4.052, 7.692], [6.748, 1.953, 11.227], [10.361, 4.462, 10.232], [1.49, 3.831, 2.86], [4.4, 3.247, 10.412], [0.479, 0.978, 5.122], [2.837, 4.548, 0.364], [3.497, 6.785, 7.159], [1.576, 2.131, 0.586], [11.278, 2.032, 11.151], [8.937, 4.216, 7.675], [6.514, 2.889, 8.531], [1.534, 3.369, 10.156], [9.061, 0.586, 11.859], [9.065, 3.363, 0.344], [2.789, 2.3, 5.763], [2.971, 4.95, 5.14], [2.579, 1.177, 3.088]], "Si": [[1.534, 8.665, 9.321], [4.513, 8.225, 4.15], [9.701, 11.39, 0.746], [6.803, 10.494, 9.351], [3.85, 9.412, 2.162], [11.155, 11.948, 5.817], [6.302, 6.15, 0.853], [2.95, 9.565, 11.003], [1.212, 0.246, 3.614], [8.321, 4.757, 1.178], [8.247, 8.635, 10.265], [11.522, 9.695, 5.556], [2.312, 10.781, 0.959], [2.801, 3.886, 6.506], [9.511, 6.455, 5.181], [10.112, 7.576, 9.174], [5.308, 9.657, 10.947], [9.947, 4.411, 6.204], [9.054, 0.458, 4.874], [7.502, 5.952, 4.248], [7.318, 1.756, 9.585], [3.967, 5.715, 1.067], [0.928, 1.995, 11.022], [9.112, 7.665, 7.108], [7.193, 4.404, 7.907], [5.216, 2.555, 11.782], [11.425, 5.848, 9.955], [0.931, 7.057, 3.551], [8.071, 10.565, 5.807], [9.437, 2.803, 4.49], [8.071, 1.922, 0.299], [3.984, 5.703, 8.42], [9.825, 9.858, 7.186], [11.82, 6.1, 0.194], [2.731, 1.043, 1.274], [9.796, 6.61, 1.217], [6.495, 7.516, 2.906], [2.972, 4.164, 10.739], [6.35, 7.493, 10.984], [1.489, 4.964, 4.168], [0.77, 7.735, 5.823], [1.418, 3.78, 1.137], [6.216, 5.636, 6.067], [10.653, 3.564, 11.692], [0.175, 5.116, 6.207], [10.666, 7.178, 3.32], [1.181, 7.571, 1.32], [1.69, 1.185, 6.463], [2.585, 8.293, 7.213], [6.234, 9.793, 7.149], [11.409, 9.502, 9.231], [10.995, 9.943, 11.622], [4.775, 2.878, 8.719], [3.689, 1.859, 4.291], [6.81, 7.544, 7.29], [1.254, 4.738, 9.054], [7.777, 3.918, 3.263], [9.06, 10.994, 3.046], [4.185, 9.659, 6.037], [9.102, 8.706, 0.351], [10.847, 9.521, 3.318], [0.28, 9.695, 1.417], [4.031, 6.273, 5.545], [7.647, 9.405, 2.094], [3.285, 7.862, 0.537], [6.161, 6.226, 9.083], [9.856, 3.456, 8.928], [5.762, 10.272, 1.107], [10.043, 1.047, 10.486]]}}, "run_times": ["melt and quenches on learned NEPs in LAMMPS, and an anneal on PET-MAD-S 1.6, 6 runs (115 atoms): 4,124 to 5,783 s each on 4 vCPUs (AMD EPYC).", "r²SCAN+rVV10 relaxation in VASP, 6 runs (115 atoms): 536 to 1,164 s each on 16 vCPUs (AMD EPYC, Intel Xeon).", "r²SCAN response to a field in VASP, 4 runs (115 atoms): 1,492 to 3,026 s each on 16 vCPUs (AMD EPYC, Intel Xeon).", "r²SCAN+rVV10 force constants in VASP, 4 runs (115 atoms): 980 to 1,071 s each on 16 vCPUs (AMD EPYC).", "r²SCAN+rVV10 elastic constants in VASP, 6 runs (115 atoms): 889 to 2,043 s each on 16 vCPUs (AMD EPYC, Intel Xeon).", "HSE06 levels in VASP, 4 runs (115 atoms): 104 to 153 s each on 16 vCPUs (AMD EPYC, Intel Xeon).", "r²SCAN optical spectrum in VASP, 4 runs (115 atoms): 429 to 644 s each on 16 vCPUs (AMD EPYC, Intel Xeon).", "r²SCAN response to a field in VASP (again, by damped steps, as the Born charges had missed their sum rule) (115 atoms): 5,014 s on 16 vCPUs (AMD EPYC)."]}